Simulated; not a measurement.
{"formula": "Y3Ag3HfSe8", "space_group": "R-3m", "property": "Bader charges", "method": {"name": "r²SCAN+rVV10, with Bader's analysis of the density", "program": "our DFT code", "known_error": "In our tests on over 100 crystals, our DFT code's and VASP's mean charges of an element differed by 0.01 e in the median, and by about 0.3 e at most, in perchlorates, where our DFT code's match a calculation with all the electrons."}, "notes": ["A Bader charge is not an oxidation state: in a salt it's usually smaller, and in an alloy it also counts how the atoms share the space.", "Our own script averages the atoms' charges, and gives any maximum of the density on a bond between two like atoms of a non-metal or metalloid to those atoms.", "The values leave out spin–orbit coupling.", "The remaining notes are on the crystal's structure and ground state.", "r²SCAN+rVV10 puts Cu's and Ag's filled d levels too high, so such a compound's gap is typically 0.6 to 1.1 eV too narrow, and can close.", "With spin–orbit coupling a gap in r²SCAN+rVV10 is usually too narrow, so it needn't be nearer the real one than the gap without."], "values": {"mean_charges_e": {"Ag": 0.44, "Y": 1.95, "Hf": 2.15, "Se": -1.17}, "mean_basin_volumes_Å3": {"Ag": 19.4, "Y": 15.1, "Hf": 13.4, "Se": 31.8}}, "structure": {"cell": {"a": 8.133, "c": 19.52}, "sites": [["Ag", "9d", 0.5, 0, 0.5], ["Y", "9e", 0.5, 0, 0], ["Hf", "3a", 0, 0, 0], ["Se", "6c", 0, 0, 0.2508], ["Se", "18h", 0.1583, 0.8417, 0.0787]], "relaxed_in": "r²SCAN+rVV10", "starting_structure": "a calculated one from the Alexandria database"}, "ground_state": {"method": "r²SCAN+rVV10", "program": "our DFT code", "energy_above_hull_meV_per_atom": 50, "magnetic_order": "none"}, "run_times": {"this_property": ["Our DFT code, r²SCAN+rVV10 single point with Bader charges (15 atoms, 5×5×5 k-mesh): 44 s on 4 vCPUs (Intel Xeon)."]}}